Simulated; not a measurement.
{"material": "amorphous Si₂N₂O", "defect": "interstitial C", "method": "These results are calculated by density functional theory, in the hybrid HSE06 unless a key names another functional. The film is modelled by 6 periodic cells, with no surface, which were chosen from 32 for a low energy, a wide gap and few dangling bonds. First the learned potential PET-MAD-S 1.6 quenched 1 from the melt at about 60 K/ps, with springs to keep hot anions from pairing; learned NEP potentials quenched 5 from the melt at about 4 K/ps and a chosen density, with springs against gas molecules, and the learned PET-MAD-S 1.6 annealed those. r²SCAN then aged each by keeping whichever of over 100 local disturbances lowered it, and r²SCAN+rVV10 relaxed it to zero stress. Plain r²SCAN then relaxed its atoms once more. Each site is a random hollow of a cell. The film only relaxes about the defect, and isn't melted or annealed with it, so an impurity that was there during growth may be bonded otherwise. The search can move the defect by a bond or more, and to another place at each charge. Our plane-wave PAW DFT code relaxed each charge at fixed volume and spin, first in r²SCAN (500 eV) from distorted starts and from the neighbouring charges' structures, and then in HSE06 (450 eV) from the best of those, at the k-point (¼, ¼, ¼), with Γ too for the band edges. Spin–orbit coupling and zero-point motion are left out. Charged cells have Kumagai and Oba's correction, and vertical levels that of Gake et al., both in our own code, with the film's dielectric constants from perturbation theory in r²SCAN, at Γ in one to three of its cells.", "known_error": "In our tests, mostly on vacancies, H and main-group guests in oxides and nitrides, a site's thermodynamic level in HSE06 moved by 0.05 eV in VASP at the same structures (root mean square), by 0.2 in a cell four times as large, and by 0.2 with 60% more starts, which moved a mean of six sites by 0.1. Most hardly moved, and a few by 1 eV or more. Those starts moved HSE06's vertical levels by 0.4 eV, and formation energies in both HSE06 and r²SCAN by 0.2, apart from two sites in Si₃N₄. Where we compared them, HSE06's gaps of such cells lay from about 1.5 eV under measured ones (SiO₂ and AlN) to about 1 over (Nb₂O₅), so whether a level near an edge is in a real film's gap isn't settled.", "check_against_measurements": "We found no measured level of an identified defect in an amorphous nitride. In HSE06, eleven vertical levels in amorphous oxides were 0.9 eV from measured absorption, photoemission and detrapping energies (root mean square), which misses our bar of 0.6, though an absorption also has the attraction that these leave out. The error in a change was 1.2 eV, against 2.1 for predicting none. HSE06's thermodynamic levels in two silicate glasses failed against redox potentials in melts: under 80% of pairs were in order, and changes were worse than predicting none. A melt compensates each charge and these cells don't, and the errors follow the defect's charge, by about 1 eV for each unit.", "definitions": "A level is the Fermi level at which two relaxed charges are equal in energy, whatever barrier lies between them. A vertical level keeps the atoms of its first charge, and has no attraction between electron and hole. Each method's edges are its own highest filled and lowest empty levels of the same cell with nothing added. They can be tail states, and they and the film's own traps can lie on the miscoordinated atoms that a fast quench leaves. U is the level at which a charge gains an electron less that at which it loses one. It is given only at sites where every carrier is on or beside the defect, and the spin on the C changes in both steps with no bond between anions made or broken, so its mean needn't be the difference of the mean levels. A carrier counts as spread if under about half of it lies in a sphere of 15 atoms' volume. So small a cell can't hold a shallow, hydrogen-like state. A state with no unpaired electron is spin-restricted. Each method has its own state of each charge, which is the lowest that it found, except that one with a spread carrier has to be 0.7 eV lower to count, and one with a carrier trapped elsewhere 0.5 eV. Charges that weren't tried can be lower, as the film itself can trap further carriers. A bond is any contact within 0.45 Å of the covalent radii's sum that no third atom bridges at over 80°. Formation energies have the Fermi level at the method's own valence edge, and exchange atoms with graphite. They leave out what the glass itself gained, where undoing the defect shows a gain. If the C held all the change, its formal valence would be the charge. An atom's spin or share is that in its Voronoi cell.", "charges_tried": ["+2", "+1", "0", "−1", "−2"], "charges_left_out_as_too_large_for_the_cell": ["+4", "+3", "−3", "−4"], "site": "1 of 6", "place_angstrom": [7.87, 7.85, 10.66], "the_host_cells_atoms_by_number_of_bonds_in_r2scan": {"N": {"3": 44}, "O": {"2": 22}, "Si": {"4": 44}}, "structure_before_relaxing_made_from_the_r2scan_host": {"lattice_angstrom": [[11.022, -0.137, 0.061], [-0.137, 10.921, 0.035], [0.061, 0.035, 10.791]], "positions_angstrom": {"N1": [3.45, 0.89, 3.95], "N2": [7.99, 3.3, 9.17], "N3": [1.53, 9.65, 4.34], "N4": [6.12, 5.06, 7.89], "N5": [3.49, 0.44, 9.02], "N6": [10.26, 2.83, 3.14], "N7": [5.55, 7.4, 6.23], "N8": [6.37, 1.04, 4.39], "N9": [5.03, 4.61, 10.49], "N10": [3.64, 9.05, 10.58], "N11": [4.93, 0.68, 6.58], "N12": [4.88, 2.7, 8.5], "N13": [4.54, 2.79, 2.05], "N14": [6.62, 2.12, 0.44], "N15": [1.38, 8.79, 1.58], "N16": [0.16, 9.2, 6.72], "N17": [6.08, 4.74, 2.17], "N18": [4.64, 6.94, 9.14], "N19": [0.5, 1.02, 10.42], "N20": [4.67, 9.4, 4.94], "N21": [1.73, 7.89, 9.53], "N22": [10.86, 1.03, 7.78], "N23": [0.22, 6.28, 5.93], "N24": [6.95, 2.76, 6.6], "N25": [2.53, 2.38, 7.16], "N26": [7.3, 9.43, 4.46], "N27": [10.36, 9.59, 9.31], "N28": [8.84, 5.11, 7.34], "N29": [10.56, 7.89, 3.03], "N30": [3.05, 0.75, 0.91], "N31": [2.53, 7.8, 6.18], "N32": [8.3, 6.75, 2.13], "N33": [10.37, 7.36, 0.24], "N34": [9.1, 0.98, 10.05], "N35": [9.21, 7.87, 5.26], "N36": [0.75, 1.43, 5.12], "N37": [8.6, 5.72, 10.04], "N38": [2.05, 6.96, 3.7], "N39": [0.64, 3.85, 7.04], "N40": [9.26, 0.19, 4.24], "N41": [9.79, 4.44, 0.94], "N42": [3.1, 6.57, 0.95], "N43": [4.09, 9.12, 7.78], "N44": [10.11, 7.2, 8.21], "O45": [8.88, 10.09, 6.84], "O46": [9.87, 9.85, 1.2], "O47": [10.54, 3.34, 9.5], "O48": [2.37, 10.61, 6.56], "O49": [6.84, 0.93, 8.58], "O50": [6.06, 7.17, 3.55], "O51": [3.49, 4.93, 3.18], "O52": [5.25, 3.57, 4.64], "O53": [3.29, 4.76, 8.22], "O54": [2.64, 5.07, 5.75], "O55": [0.96, 5.16, 2.22], "O56": [7.74, 3.3, 3.99], "O57": [2.48, 2.73, 9.91], "O58": [1.22, 2.88, 1.32], "O59": [0.76, 0.7, 2.84], "O60": [7.61, 0.08, 2.02], "O61": [5.17, 0.2, 2.26], "O62": [9.73, 3.52, 5.61], "O63": [5.55, 10.76, 10.72], "O64": [5.86, 6.99, 0.84], "O65": [9.43, 5.41, 3.97], "O66": [7.38, 7.38, 8.23], "Si67": [5.92, 6.76, 7.84], "Si68": [9.25, 3.81, 4.11], "Si69": [10.39, 4.69, 6.56], "Si70": [5.65, 3.52, 0.91], "Si71": [5.9, 1.73, 7.52], "Si72": [6.59, 2.67, 4.93], "Si73": [6.59, 6.4, 2.18], "Si74": [6.31, 0.56, 1.16], "Si75": [4.82, 4.06, 3.15], "Si76": [1.79, 0.45, 4.12], "Si77": [10.37, 7.54, 6.53], "Si78": [-0.01, 8.1, 9.4], "Si79": [3.89, 10.71, 10.58], "Si80": [7.62, 0.06, 3.66], "Si81": [3.29, 2.1, 8.67], "Si82": [8.79, 9.6, 5.28], "Si83": [3.92, 1.23, 2.32], "Si84": [9.26, 6.14, 0.75], "Si85": [4.81, 4.37, 8.78], "Si86": [4.87, 0.24, 4.88], "Si87": [9.22, 4.12, 10.12], "Si88": [6.03, 8.3, 4.73], "Si89": [10.08, 10.69, 10.61], "Si90": [1.87, 6.44, 5.35], "Si91": [4.15, 8.36, 6.25], "Si92": [1.65, 9.28, 5.99], "Si93": [9.28, 7.0, 3.66], "Si94": [0.86, 2.12, 6.69], "Si95": [7.5, 4.04, 7.65], "Si96": [10.61, 1.26, 3.86], "Si97": [2.34, 4.12, 7.06], "Si98": [3.67, 10.72, 7.55], "Si99": [4.69, 6.29, 10.82], "Si100": [10.53, 1.73, 9.34], "Si101": [10.69, 8.48, 1.47], "Si102": [2.33, 8.04, 0.41], "Si103": [8.66, 6.42, 8.5], "Si104": [7.6, 1.76, 9.76], "Si105": [0.05, 3.86, 1.82], "Si106": [10.28, 10.24, 7.7], "Si107": [1.23, 8.39, 3.25], "Si108": [1.76, 1.75, 0.3], "Si109": [2.42, 5.86, 2.42], "Si110": [3.47, 8.23, 9.07], "C111": [7.87, 7.85, 10.66]}}, "gap_in_hse06_ev": 5.14, "gap_in_r2scan_ev": 4.16, "levels": [{"charges": "+2/+1", "above_valence_edge_in_hse06_ev": 1.5, "below_conduction_edge_in_hse06_ev": 3.64, "above_valence_edge_in_r2scan_ev": 0.76, "notes_on_hse06": ["Here the spin changes on the atoms beside the C, and hardly on the C itself."]}, {"charges": "+1/0", "above_valence_edge_in_hse06_ev": 1.14, "below_conduction_edge_in_hse06_ev": 4.0, "above_valence_edge_in_r2scan_ev": 0.59, "notes_on_hse06": ["Here the spin changes on the atoms beside the C, and hardly on the C itself."]}, {"charges": "0/−1", "above_valence_edge_in_hse06_ev": 2.87, "below_conduction_edge_in_hse06_ev": 2.26, "above_valence_edge_in_r2scan_ev": 2.17}, {"charges": "−1/−2", "above_valence_edge_in_hse06_ev": 4.52, "below_conduction_edge_in_hse06_ev": 0.62, "above_valence_edge_in_r2scan_ev": 3.87}, {"charges": "+2/0", "above_valence_edge_in_hse06_ev": 1.32, "below_conduction_edge_in_hse06_ev": 3.82, "above_valence_edge_in_r2scan_ev": 0.68}], "vertical_levels": [{"from_charge": "+2", "to_charge": "+1", "above_valence_edge_in_hse06_ev": 3.38, "below_conduction_edge_in_hse06_ev": 1.76}, {"from_charge": "+1", "to_charge": "0", "above_valence_edge_in_hse06_ev": 2.16, "below_conduction_edge_in_hse06_ev": 2.97}, {"from_charge": "0", "to_charge": "−1", "above_valence_edge_in_hse06_ev": 4.1, "below_conduction_edge_in_hse06_ev": 1.04}, {"from_charge": "−1", "to_charge": "0", "above_valence_edge_in_hse06_ev": 1.7, "below_conduction_edge_in_hse06_ev": 3.44}, {"from_charge": "−1", "to_charge": "−2", "above_valence_edge_in_hse06_ev": 5.49, "below_conduction_edge_in_hse06_ev": -0.36, "notes_on_hse06": ["Here it lies within the conduction band."]}, {"from_charge": "−2", "to_charge": "−1", "above_valence_edge_in_hse06_ev": 3.53, "below_conduction_edge_in_hse06_ev": 1.61}], "u_by_charge_in_hse06_ev": {"−1": 1.64}, "states_in_hse06": [{"charge": "+2", "unpaired_electrons": 0, "carriers": "on or beside the defect", "lowest_of_the_charges_tried_at_fermi_levels": "below 1.32 eV", "formation_energy_in_r2scan_ev": 2.02, "correction_included_in_hse06_ev": 1.13, "bonds_of_the_added_C": "N at 1.14, Si at 1.83 Å", "unpaired_electrons_tried_in_either_method": [0, 2], "starts": {"HSE06": 1, "r²SCAN": 25}, "largest_force_ev_per_angstrom": 0.027, "relaxed_positions_of_atoms_that_moved_over_0.15_angstrom": {"N16": [0.3, 9.23, 6.86], "N17": [5.89, 4.76, 2.21], "N23": [0.11, 6.37, 5.59], "N29": [10.65, 7.76, 3.07], "N32": [7.68, 7.03, 2.19], "N33": [10.63, 7.33, 0.19], "N35": [9.33, 7.95, 5.42], "N37": [8.86, 5.63, 9.93], "N41": [9.97, 4.26, 0.79], "N42": [2.97, 6.5, 0.88], "N44": [10.27, 7.11, 8.21], "O46": [9.82, 9.71, 1.21], "O47": [10.59, 3.25, 9.34], "O50": [5.62, 7.21, 3.64], "O51": [3.34, 4.81, 3.15], "O58": [1.35, 2.81, 1.41], "O64": [5.56, 7.05, 0.89], "O65": [9.3, 5.43, 3.8], "Si73": [6.02, 6.45, 2.29], "Si75": [4.7, 3.96, 3.17], "Si77": [10.49, 7.65, 6.64], "Si78": [0.13, 8.16, 9.34], "Si84": [9.79, 5.92, 0.45], "Si87": [9.28, 3.97, 9.99], "Si93": [9.99, 6.82, 4.3], "Si99": [4.56, 6.25, 10.75], "C111": [8.67, 6.64, 12.47]}}, {"charge": "+1", "unpaired_electrons": 1, "carriers": "on or beside the defect", "formation_energy_in_r2scan_ev": 2.79, "correction_included_in_hse06_ev": 0.33, "bonds_of_the_added_C": "N at 1.21, Si at 1.91, Si at 1.95 Å", "atoms_with_most_spin": [{"atom": "N32", "spin": 0.53, "from_the_added_atom_angstrom": 1.2, "bonds": "C at 1.21, Si at 1.72 Å"}, {"atom": "C111", "spin": 0.13}], "other_minima": [{"uncorrected_energy_over_this_in_hse06_ev": 0.11, "unpaired_electrons": 1}], "unpaired_electrons_tried_in_either_method": [1], "starts": {"HSE06": 2, "r²SCAN": 26}, "largest_force_ev_per_angstrom": 0.019, "relaxed_positions_of_atoms_that_moved_over_0.15_angstrom": {"N17": [5.9, 4.76, 2.25], "N32": [8.5, 6.65, 1.56], "N33": [10.56, 7.34, 0.15], "N35": [9.26, 7.94, 5.4], "N37": [8.8, 5.63, 9.86], "N41": [9.88, 4.33, 0.81], "O50": [5.56, 7.27, 3.62], "O51": [3.33, 4.81, 3.17], "O64": [5.72, 7.03, 0.91], "Si73": [6.12, 6.44, 2.35], "Si75": [4.68, 3.97, 3.18], "Si84": [9.61, 5.99, 0.43], "Si87": [9.27, 4.0, 9.99], "Si93": [9.38, 7.05, 3.94], "C111": [8.02, 6.95, 13.4]}}, {"charge": "0", "unpaired_electrons": 0, "carriers": "on or beside the defect", "lowest_of_the_charges_tried_at_fermi_levels": "above 1.32 eV and below 2.87 eV", "formation_energy_in_r2scan_ev": 3.38, "bonds_of_the_added_C": "N at 1.27, Si at 1.88, Si at 1.89 Å", "unpaired_electrons_tried_in_either_method": [0, 2], "starts": {"HSE06": 1, "r²SCAN": 36}, "largest_force_ev_per_angstrom": 0.024, "relaxed_positions_of_atoms_that_moved_over_0.15_angstrom": {"N21": [1.86, 7.92, 9.43], "N29": [10.59, 7.87, 3.18], "N32": [8.81, 7.09, 1.54], "N33": [10.68, 7.21, 0.06], "N35": [9.19, 7.93, 5.46], "N37": [8.72, 5.61, 9.82], "O46": [9.78, 9.62, 1.13], "O50": [5.68, 7.23, 3.6], "O51": [3.36, 4.82, 3.14], "Si73": [6.29, 6.4, 2.32], "Si78": [0.15, 8.09, 9.3], "Si84": [9.5, 6.06, 0.38], "Si87": [9.25, 4.0, 10.01], "Si93": [9.33, 7.09, 3.96], "Si101": [10.52, 8.19, 1.49], "Si103": [8.74, 6.39, 8.35], "C111": [8.12, 7.02, 13.35]}}, {"charge": "−1", "unpaired_electrons": 1, "carriers": "on or beside the defect", "lowest_of_the_charges_tried_at_fermi_levels": "above 2.87 eV and below 4.52 eV", "formation_energy_in_r2scan_ev": 5.54, "correction_included_in_hse06_ev": 0.21, "bonds_of_the_added_C": "N at 1.37, Si at 1.80, Si at 1.83 Å", "atoms_with_most_spin": [{"atom": "C111", "spin": 0.62}, {"atom": "N32", "spin": 0.14, "from_the_added_atom_angstrom": 1.4, "bonds": "C at 1.37, Si at 1.67, Si at 1.87 Å"}], "unpaired_electrons_tried_in_either_method": [1, 3], "starts": {"HSE06": 1, "r²SCAN": 38}, "largest_force_ev_per_angstrom": 0.016, "relaxed_positions_of_atoms_that_moved_over_0.15_angstrom": {"N15": [1.25, 8.7, 1.53], "N21": [1.86, 7.92, 9.41], "N29": [10.56, 7.89, 3.19], "N32": [8.84, 7.16, 1.48], "N33": [10.73, 7.16, 0.06], "N35": [9.17, 7.9, 5.45], "N37": [8.74, 5.6, 9.84], "O46": [9.8, 9.66, 1.13], "O50": [5.63, 7.2, 3.63], "O51": [3.36, 4.83, 3.14], "Si73": [6.34, 6.46, 2.32], "Si78": [0.14, 8.07, 9.3], "Si84": [9.51, 6.05, 0.44], "Si87": [9.27, 4.0, 10.01], "Si93": [9.27, 7.07, 3.9], "Si101": [10.42, 8.16, 1.49], "Si103": [8.74, 6.39, 8.37], "C111": [8.07, 7.11, 13.35]}}, {"charge": "−2", "unpaired_electrons": 0, "carriers": "on or beside the defect", "lowest_of_the_charges_tried_at_fermi_levels": "above 4.52 eV", "formation_energy_in_r2scan_ev": 9.41, "correction_included_in_hse06_ev": 0.97, "bonds_of_the_added_C": "N at 1.44, Si at 1.73, Si at 1.77 Å", "other_minima": [{"uncorrected_energy_over_this_in_hse06_ev": 0.41, "unpaired_electrons": 0}, {"uncorrected_energy_over_this_in_hse06_ev": 0.6, "unpaired_electrons": 2, "carriers": "some trapped elsewhere in the film"}], "unpaired_electrons_tried_in_either_method": [0, 2], "starts": {"HSE06": 3, "r²SCAN": 35}, "largest_force_ev_per_angstrom": 0.032, "relaxed_positions_of_atoms_that_moved_over_0.15_angstrom": {"N15": [1.25, 8.72, 1.53], "N21": [1.86, 7.93, 9.39], "N29": [10.55, 7.9, 3.2], "N32": [8.88, 7.17, 1.47], "N33": [10.79, 7.14, 0.06], "N35": [9.16, 7.89, 5.43], "N37": [8.77, 5.6, 9.86], "N41": [9.82, 4.31, 0.83], "O46": [9.81, 9.68, 1.14], "O47": [10.59, 3.23, 9.4], "O50": [5.58, 7.17, 3.66], "O51": [3.35, 4.83, 3.14], "O64": [5.71, 7.01, 0.91], "Si73": [6.39, 6.53, 2.34], "Si78": [0.14, 8.06, 9.31], "Si84": [9.54, 6.04, 0.47], "Si87": [9.28, 4.0, 10.01], "Si93": [9.2, 7.07, 3.84], "Si101": [10.38, 8.15, 1.49], "C111": [8.02, 7.24, 13.37]}}]}